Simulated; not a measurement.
{"formula": "Zr3Au4Sn4", "space_group": "I-42m", "property": "Bader charges", "method": {"name": "r²SCAN, with Bader's analysis of the density", "program": "our DFT code", "known_error": "In our tests on over 100 crystals, our DFT code's and VASP's mean charges of an element differed by 0.01 e in the median, and by about 0.3 e at most, in perchlorates, where our DFT code's match a calculation with all the electrons."}, "notes": ["A Bader charge is not an oxidation state: in a salt it's usually smaller, and in an alloy it also counts how the atoms share the space.", "Our own script averages the atoms' charges, and gives any maximum of the density on a bond between two like atoms of a non-metal or metalloid to those atoms.", "The values leave out spin–orbit coupling.", "The remaining notes are on the crystal's structure and ground state.", "In an intermetallic compound, boride, carbide or silicide of a transition metal, the gap in r²SCAN can be too wide as well as too narrow."], "structure": {"cell": {"a": 6.448, "c": 12.866}, "sites": [["Zr", "2a", 0, 0, 0], ["Zr", "4d", 0, 0.5, 0.25], ["Au", "8i", 0.2394, 0.2394, 0.1274], ["Sn", "4c", 0, 0.5, 0], ["Sn", "4e", 0, 0, 0.2651]], "relaxed_in": "r²SCAN", "starting_structure": "a calculated one from the Open Quantum Materials Database"}, "values": {"mean_charges_e": {"Zr": 1.71, "Au": -1.47, "Sn": 0.19}, "mean_basin_volumes_Å3": {"Zr": 15.5, "Au": 28.9, "Sn": 26.4}}, "ground_state": {"method": "r²SCAN", "program": "our DFT code", "energy_above_hull_meV_per_atom": 0, "magnetic_order": "none"}, "run_times": {"this_property": ["Our DFT code, r²SCAN single point with Bader charges (11 atoms, 147 k-points): 30 s on 4 vCPUs (AMD EPYC)."]}}